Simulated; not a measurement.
{"formula": "Ba3Nb5O15", "space_group": "P4/mbm", "property": "electric field gradients and quadrupole couplings", "method": {"name": "r²SCAN", "program": "dft", "known_error": "In our tests on 74 crystals, 83 quadrupole couplings of various elements lay typically 10% from the measured ones, and within 25% four times in five, though small ones can be far off."}, "notes": ["The gradients are for atoms at rest. Vzz is the tensor's principal value of largest size. A coupling is the size of eQVzz/h, for the isotope's tabulated quadrupole moment Q (Stone, IAEA, INDC(NDS)-0833, 2021). A site's number counts its element's sites in the structure's order."], "caution": "Some of these results are doubtful; see the notes after them.", "structure": {"cell": {"a": 12.644, "c": 3.987}, "sites": [["Ba", "2a", 0, 0, 0], ["Ba", "4g", 0.169, 0.669, 0], ["Nb", "2c", 0, 0.5, 0.5], ["Nb", "8j", 0.0772, 0.2132, 0.5], ["O", "2d", 0, 0.5, 0], ["O", "4h", 0.2805, 0.7805, 0.5], ["O", "8i", 0.0779, 0.2087, 0], ["O", "8j", 0.0071, 0.6565, 0.5], ["O", "8j", 0.0687, 0.8601, 0.5]], "relaxed_in": "r²SCAN", "starting_structure": "a calculated one from the Materials Project"}, "values": {"sites": {"Ba1": {"Vzz_1e21_V_per_m2": 1.06, "asymmetry": 0.0, "isotope": "137Ba", "quadrupole_coupling_size_MHz": 6.06, "highest_NQR_line_MHz": 3.03}, "Ba2": {"Vzz_1e21_V_per_m2": 9.14, "asymmetry": 0.59, "isotope": "137Ba", "quadrupole_coupling_size_MHz": 52.2, "highest_NQR_line_MHz": 27.6}, "Nb1": {"Vzz_1e21_V_per_m2": 4.66, "asymmetry": 0.06, "Vzz_axis": "at right angles to c", "isotope": "93Nb", "quadrupole_coupling_size_MHz": 36.1, "highest_NQR_line_MHz": 6.01}, "Nb2": {"Vzz_1e21_V_per_m2": 5.8, "asymmetry": 0.29, "Vzz_axis": "at right angles to c", "isotope": "93Nb", "quadrupole_coupling_size_MHz": 44.8, "highest_NQR_line_MHz": 7.42}, "O1": {"Vzz_1e21_V_per_m2": -1.5, "asymmetry": 0.15, "isotope": "17O", "quadrupole_coupling_size_MHz": 0.927, "highest_NQR_line_MHz": 0.277}, "O2": {"Vzz_1e21_V_per_m2": -1.76, "asymmetry": 0.49, "isotope": "17O", "quadrupole_coupling_size_MHz": 1.09, "highest_NQR_line_MHz": 0.313}, "O3": {"Vzz_1e21_V_per_m2": -1.24, "asymmetry": 0.33, "isotope": "17O", "quadrupole_coupling_size_MHz": 0.767, "highest_NQR_line_MHz": 0.225}, "O4": {"Vzz_1e21_V_per_m2": 0.94, "asymmetry": 0.81, "isotope": "17O", "quadrupole_coupling_size_MHz": 0.582, "highest_NQR_line_MHz": 0.159}, "O5": {"Vzz_1e21_V_per_m2": 1.83, "asymmetry": 0.28, "isotope": "17O", "quadrupole_coupling_size_MHz": 1.13, "highest_NQR_line_MHz": 0.334}}}, "ground_state": {"method": "r²SCAN", "program": "dft", "energy_above_hull_meV_per_atom": 1, "magnetic_order": "none"}, "notes_on_the_results": {"notes": ["By Löwdin's projections, Nb1's d orbitals hold 3.05 electrons, and dxy + dx²−y² − (dxz + dyz)/2 − dz² is +0.13, with z along the axis of Vzz; Nb2's d orbitals hold 3.07 electrons, and dxy + dx²−y² − (dxz + dyz)/2 − dz² is +0.06, with z along the axis of Vzz. These counts move charge from anions to cations, so they compare only between sites with like neighbours, and to about 0.03 electron. A positive imbalance makes Vzz more positive, but uneven p orbitals, which aren't counted, often outweigh it.", "At Ba1, Ba2, O1, O2, O3, O4 and O5, a coarser mesh of k-points may change the gradient by up to a quarter, or by 0.04 × 10²¹ V/m² where it is small.", "Where the asymmetry is near 1, Vzz's sign and axis say little.", "The remaining notes are on the crystal's structure and ground state.", "The ground state's Fermi level lies about 0.5 eV above a gap of about 2.3 eV, with 2 electrons between them for every 46 atoms. A functional without exact exchange, or a high symmetry, can spread out a carrier that the real crystal traps."]}, "run_times": {"this_property": ["r²SCAN single point with electric field gradients, 2 runs (46 atoms): 26 s (108 k-points) and 29 s (144 k-points) on 16 vCPUs (AMD EPYC).", "r²SCAN single point (46 atoms, 144 k-points): 47 s on 16 vCPUs (AMD EPYC).", "Together these used 27 vCPU-minutes."]}}